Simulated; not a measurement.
{"step": "Ru(C2H5)Cp(CO)2* + O* → Ru(C2H4)Cp(CO)2* + OH*", "abbreviations": {"Cp": "cyclopentadienyl, C5H5"}, "face": "Ru(0001)", "about": "Part of a network of reactions for the thermal atomic layer deposition of Ru on itself. The slab was cut from the crystal at rev-vdW-DF2's lattice (a = 2.711, c = 4.276 Å), and is 6.4 Å thick, with its lowest 50% of atoms held. In rev-vdW-DF2's tests of this slab with Cl, CO and an adatom, a finer k-mesh than the energies' moved an energy of adsorption by up to 0.01 eV (0.5%), a wider cell (where the site was the same) by 0.01 eV (0.6%), and more held layers by 0.07 eV (3.3%), where the percentages are of those energies' mean size.", "method": "Plane-wave PAW DFT in our DFT code. rev-vdW-DF2 made the structures and vibrations, from starts that learned potentials proposed, and r²SCAN+rVV10, optB88-vdW and RPBE are single points on those structures. optB88-vdW is close kin to rev-vdW-DF2, so their agreement shows little, and RPBE has no dispersion, so it binds large fragments too weakly. A star marks what is adsorbed. Each fragment is alone in its cell on a clean face, where a film that grows is crowded and rough. Energies are electronic, with no zero-point energy unless they say so. The slab is Ru100, with its lowest 50 atoms held, in a cell of 1.59 nm² by 25 Å, with a dipole correction. Its k-mesh is 2×2 shifted for structures and 3×3 shifted for energies, which are extrapolated from a Gaussian smearing of 0.2 eV. Each energy had a search for lower electronic states. rev-vdW-DF2's also tested for a magnet, and the other methods have spin only where it found one. Wavenumbers are with the slab held still, so by the reduced mass the stretch of a bond to one of its atoms is too low, by up to about half where that atom is much the lighter. Reactants and products are each at their lowest found, and apart, from runs that aren't among those timed here. For a metal complex that any cycle doses, a whole silane, H2, O2, O3 and N2O, that is only among the forms in which it lands from the gas. Atoms count as bonded within 1.22 times the sum of their covalent radii plus 0.1 Å, and hollows of different stacking aren't told apart.", "search": "The learned potential PET-MAD began 18 scans and 40 guesses with the bonds half made, and refined the lowest, which it also tried at 24 other places. Another learned potential climbed from 32 copies of the lowest tops. DFT tried 2 of the lowest paths, and a lower one may exist. Moves between sites and conformers are taken to be faster than the step. One calculator jumped between all these structures, which is the likely cause of any warning on its trajectory's energy.", "known_errors": ["Against 15 barriers of small molecules on Ru, Rh, Ir and NiAl, derived from measurements (three are those of functionals that match molecular beams, one of them RPBE), the mean absolute error was 0.41 eV (46% of the mean size) in rev-vdW-DF2, 0.50 (55%) in r²SCAN+rVV10, 0.35 (39%) in optB88-vdW and 0.16 (18%) in RPBE. On average rev-vdW-DF2 put the 7 from the gas 0.56 eV (77%) too low, the 5 splittings on the surface 0.29 eV (31%) too low and the 3 recombinations 0.28 eV (22%) too high. In rev-vdW-DF2, 29 differences between them of over 0.2 eV (0.87 on average) were 58% off, and 86% had the right sign. So rev-vdW-DF2 missed our pass mark (0.2 eV and 25%, with differences under 50% off and 85% right in sign). RPBE met it. Trends between faces are barely tested. No measured case had a halogen, a precursor or a large ligand, or was on Mo or a silicide.", "In all 26 whole reactions that were checked against tabulated enthalpies (of metal halides, carbonyls and RuO₄), all four methods put the way from the gaseous precursor to the film too far uphill, by a mean 1.6 to 1.9 eV a molecule (47% to 57% of the mean size). Their spread doesn't show this error, and how it's shared among the steps is unknown.", "A random 162 steps were searched again on PET-MAD alone, about three times as hard and from another seed. In rev-vdW-DF2 its top was over 0.1 eV lower (about 14% of a typical barrier) in 24, and that much higher in 11. Only 10 of the lower ones were converged saddles that lead to the products, and those were at most 0.5 eV lower.", "As a test of the program alone, VASP made r²SCAN+rVV10 single points on the same structures for 1099 steps of smaller fragments without spin. Its barriers differed from our DFT code's by a mean 0.004 eV (0.6% of their mean size), and by at most 0.03."], "outcome": "The top is a saddle that was converged on DFT's forces, with a negative curvature along its mode. DFT relaxations from its two sides gave the structures before and after it. Those could stop at 0.05 eV/Å, so either may be a shelf and no true minimum.", "top_above_the_reactants_eV": {"rev-vdW-DF2": 1.67, "r²SCAN+rVV10": 1.72, "optB88-vdW": 1.74, "RPBE": 1.99, "range": "0.32 eV, 18% of their mean size (0.07 eV without RPBE)"}, "reaction_energy_eV": {"rev-vdW-DF2": -0.8, "r²SCAN+rVV10": -0.86, "optB88-vdW": -0.71, "RPBE": -0.35, "range": "0.51 eV, 75% of their mean size (0.15 eV without RPBE)", "signs": "agree"}, "rates": {"about": "By transition-state theory, at kT/h over the highest in free energy of the top and the two sides, with no tunnelling, diffusion or count of equivalent paths. Where two fragments meet, a constant is per site, and is to be multiplied by both coverages. The adsorbate's atoms vibrate harmonically on a rigid slab, with imaginary modes and those under 50 cm⁻¹ raised to that, which understates the entropy of what is loosely bound.", "°C": [200, 300, 400], "forward": {"rev-vdW-DF2_zero_point_change_to_the_top_eV": -0.19, "rev-vdW-DF2_prefactor_over_the_top_at_300_°C_per_s": "2.3e+12", "log10_rate_constant_per_s": {"rev-vdW-DF2": [-3.4, -0.6, 1.3], "r²SCAN+rVV10": [-3.9, -1.0, 1.0], "optB88-vdW": [-4.2, -1.2, 0.8], "RPBE": [-6.9, -3.5, -1.1], "range": [3.5, 2.9, 2.4], "range_without_RPBE": [0.8, 0.6, 0.5]}}, "backward": {"rev-vdW-DF2_zero_point_change_to_the_top_eV": -0.06, "rev-vdW-DF2_prefactor_over_the_top_at_300_°C_per_s": "2.5e+12", "log10_rate_constant_per_s": {"rev-vdW-DF2": [-13.3, -8.9, -5.7], "r²SCAN+rVV10": [-14.4, -9.7, -6.5], "optB88-vdW": [-13.0, -8.6, -5.5], "RPBE": [-11.9, -7.6, -4.7], "range": [2.5, 2.1, 1.8], "range_without_RPBE": [1.4, 1.1, 1.0]}}}, "in_rev-vdW-DF2": {"apart": {"Ru(C2H5)Cp(CO)2*": "Ru to 3 Ru; C to 3 Ru (×2); O to 1 Ru (×2)", "O*": "O to 3 Ru", "Ru(C2H4)Cp(CO)2*": "Ru to 3 Ru; C to 1 Ru (×6); C to 3 Ru", "OH*": "O to 3 Ru"}, "along_the_path": {"before": {"eV_against_the_top_on_the_structures_mesh": -1.6, "parting_C5–H6_Å": 1.1, "forming_H6–O23_Å": 4.46, "bonded": "Ru to 3 Ru; C to 3 Ru; O to 1 Ru (×2); C to 2 Ru; O to 3 Ru"}, "top": {"eV_against_the_top_on_the_structures_mesh": 0.0, "parting_C5–H6_Å": 1.46, "forming_H6–O23_Å": 1.21, "bonded": "Ru to 2 Ru; C to 1 Ru; H to 1 Ru; C to 3 Ru; O to 1 Ru (×2); C to 2 Ru; O to 3 Ru"}, "after": {"eV_against_the_top_on_the_structures_mesh": -1.23, "parting_C5–H6_Å": 4.68, "forming_H6–O23_Å": 0.97, "bonded": "Ru to 3 Ru; C to 2 Ru; H to 1 Ru; C to 3 Ru (×2); O to 1 Ru (×2); O to 3 Ru"}}, "at_the_top": {"bonds_to_the_slab_Å": {"Ru1–Ru(s)": [2.75, 2.76], "C5–Ru(s)": [2.35], "H6–Ru(s)": [1.91], "C19–Ru(s)": [2.06, 2.1, 2.42], "O20–Ru(s)": [2.18], "C21–Ru(s)": [2.0, 2.41], "O22–Ru(s)": [2.24], "O23–Ru(s)": [2.04, 2.04, 2.22]}, "own_bonds_Å": {"Ru1–C2": 2.23, "C2–C5": 1.52, "Ru1–C9": 2.3, "Ru1–C11": 2.35, "C9–C11": 1.43, "Ru1–C13": 2.29, "C11–C13": 1.43, "Ru1–C15": 2.21, "C13–C15": 1.43, "Ru1–C17": 2.23, "C9–C17": 1.42, "C15–C17": 1.44, "Ru1–C19": 2.14, "C19–O20": 1.28, "Ru1–C21": 2.0, "C21–O22": 1.24, "H6–O23": 1.21}, "bader_charge_e": -1.57, "bader_charges_e": {"Ru1": 0.67, "C2": -0.12, "C5": -0.28, "C9": -0.08, "C11": -0.09, "C13": -0.08, "C15": -0.1, "C17": -0.09, "C19": 0.32, "O20": -1.05, "C21": 0.49, "O22": -1.1, "O23": -0.96}, "work_function_eV": {"clean": 5.29, "with_it": 4.37}, "d_band_centre_of_the_bonded_atoms_when_clean_eV": -1.46, "largest_move_of_a_slab_atom_Å": 0.17, "wavenumbers_cm-1": "1302i 53 58 66 100 120 139 143 169 176 226 266 269 289 297 303 316 324 344 350 359 361 380 412 425 483 538 560 564 579 637 695 797 812 814 833 838 893 901 909 980 989 991 995 1036 1049 1105 1110 1150 1190 1239 1270 1296 1336 1344 1400 1404 1409 1477 1560 2796 2890 2930 2991 3068 3131 3143 3149 3158", "structure_Å": "Ru1 0.00 0.00 2.42; C2 1.39 -1.60 3.11; H3 1.63 -1.27 4.14; H4 0.76 -2.51 3.20; C5 2.70 -1.92 2.42; H6 2.73 -3.28 1.89; H7 3.33 -2.52 3.12; H8 3.34 -1.03 2.27; C9 -1.84 0.24 3.78; H10 -2.71 -0.40 3.65; C11 -1.64 1.51 3.17; H12 -2.36 2.05 2.56; C13 -0.34 1.97 3.53; H14 0.12 2.91 3.22; C15 0.26 0.99 4.38; H16 1.25 1.06 4.84; C17 -0.68 -0.09 4.54; H18 -0.54 -0.99 5.13; C19 -1.03 -1.63 1.50; O20 -1.96 -2.30 2.07; C21 1.67 0.84 1.71; O22 2.54 1.59 2.18; O23 2.75 -4.36 1.37; Ru(s) -1.32 -0.18 0.02; Ru(s) 1.39 -0.23 0.04; Ru(s) 2.76 -2.51 0.15; Ru(s) 0.07 -2.58 0.04; Ru(s) -2.69 -2.61 0.04; Ru(s) 2.81 2.15 0.02; Ru(s) 1.32 -4.98 0.05; Ru(s) 4.19 -4.99 0.06"}}, "notes": ["Whatever has over nine atoms other than H is in a wider cell than the rest. Each energy is taken against its own cell's clean slab."], "doubts": ["Some of these results are doubtful; see the notes after them."], "notes_on_the_results": {"doubts": ["Ru(C2H4)Cp(CO)2* has a ligand that touches its Ru only by another atom than the usual C, which is 2.68 Å away.", "Ru(C2H4)Cp(CO)2* has a ring that lies on the slab, and holds its Ru by only one carbon, so it's well on the way to splitting."]}, "run_times": ["a search for a fragment's poses with the learned potential PET-MAD (122 atoms): 853 s on 16 vCPUs (AMD EPYC).", "a search for a step's saddles with the learned potential PET-MAD (123 atoms): 2,117 s on 16 vCPUs (AMD EPYC).", "rev-vdW-DF2 search for a saddle and its ends in our DFT code, with the learned potential PET-MAD choosing the steps (123 atoms): 2,523 s on 16 vCPUs (AMD EPYC).", "rev-vdW-DF2 relaxation of a slab in our DFT code (100 atoms): 82 s on 16 vCPUs (AMD EPYC).", "rev-vdW-DF2 single point on a slab in our DFT code, with a search for lower electronic states, 3 runs (100 to 123 atoms): 47 to 779 s each on 16 vCPUs (AMD EPYC).", "r²SCAN+rVV10 single point on a slab in our DFT code, with a search for lower electronic states, 2 runs (100 to 123 atoms): 266 to 311 s each on 16 vCPUs (AMD EPYC).", "optB88-vdW single point on a slab in our DFT code, with a search for lower electronic states, 2 runs (100 to 123 atoms): 78 to 94 s each on 16 vCPUs (AMD EPYC).", "RPBE single point on a slab in our DFT code, with a search for lower electronic states, 2 runs (100 to 123 atoms): 54 to 87 s each on 16 vCPUs (AMD EPYC).", "searches for saddles and their ends with a learned potential, and not DFT (123 atoms): 23 s on one shared H100.", "rev-vdW-DF2 force constants of an adsorbate by finite differences in our DFT code, 4 runs (123 atoms): 933 to 1,535 s each on 16 vCPUs (AMD EPYC)."]}